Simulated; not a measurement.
{"formula": "MgZn4Se5", "space_group": "P3m1", "property": "Raman spectrum", "method": {"name": "harmonic modes at Γ, from force constants, Born charges and Raman tensors by perturbation theory in r²SCAN, with Placzek's formula for a powder's areas at 532 nm and 300 K, off resonance", "program": "The DFT code, with our own scripts for the modes, their symmetries and their areas", "known_error": "In our tests on 40 insulators, half of 110 measured Raman lines were met within 1.4%, and nine in ten within 7%; the line of largest area was the one that is measured strongest in 8 of 10 crystals (whose spectra we took from memory), and no efficiency was set against a measured one."}, "notes": ["Strongest means of largest area. Widths aren't calculated, and a narrow line may stand taller.", "Only a few kinds of bond are examined in naming a mode's motion, so it may also stretch others.", "Polar modes are given at their transverse frequencies, with only the Raman area that is scattered within about 15 cm⁻¹ of those. Their longitudinal and oblique waves scatter at other frequencies, and are left out of the lines, the total and the shares.", "The remaining notes are on the crystal's structure and ground state.", "The gap in r²SCAN is typically 20 to 30% too narrow, by our tests."], "caution": "Some of these results are doubtful; see the notes after them.", "values": {"lines_allowed_by_symmetry": 38, "strongest_line_cm-1": 53, "strongest_line_percent_of_area": 28, "strongest_line_efficiency_1e-9_per_cm_per_sr": 21, "total_efficiency_1e-9_per_cm_per_sr": 74, "lines": [{"frequency_cm-1": 20, "symmetry": "E", "area_percent_of_strongest": null, "kinetic_energy_and_motion": "Se 57%, Zn 41%"}, {"frequency_cm-1": 21, "symmetry": "E", "area_percent_of_strongest": null, "kinetic_energy_and_motion": "Se 59%, Zn 35%"}, {"frequency_cm-1": 35, "symmetry": "E", "area_percent_of_strongest": null, "kinetic_energy_and_motion": "Se 55%, Zn 44%"}, {"frequency_cm-1": 39, "symmetry": "E", "area_percent_of_strongest": null, "kinetic_energy_and_motion": "Se 58%, Zn 37%"}, {"frequency_cm-1": 48, "symmetry": "E", "area_percent_of_strongest": null, "kinetic_energy_and_motion": "Se 55%, Zn 42%"}, {"frequency_cm-1": 48, "symmetry": "A1", "area_percent_of_strongest": null, "kinetic_energy_and_motion": "Se 56%, Zn 41%"}, {"frequency_cm-1": 50, "symmetry": "A1", "area_percent_of_strongest": null, "kinetic_energy_and_motion": "Se 59%, Zn 36%"}, {"frequency_cm-1": 50, "symmetry": "E", "area_percent_of_strongest": null, "kinetic_energy_and_motion": "Se 61%, Zn 30%"}, {"frequency_cm-1": 53, "symmetry": "E", "area_percent_of_strongest": 100, "kinetic_energy_and_motion": "Se 60%, Zn 31%"}, {"frequency_cm-1": 54, "symmetry": "E", "area_percent_of_strongest": 4, "kinetic_energy_and_motion": "Se 54%, Zn 42%"}, {"frequency_cm-1": 55, "symmetry": "E", "area_percent_of_strongest": 23, "kinetic_energy_and_motion": "Se 51%, Zn 47%"}, {"frequency_cm-1": 90, "symmetry": "A1", "area_percent_of_strongest": "<1", "kinetic_energy_and_motion": "Se 54%, Zn 46%"}, {"frequency_cm-1": 97, "symmetry": "A1", "area_percent_of_strongest": 4, "kinetic_energy_and_motion": "Se 58%, Zn 38%"}, {"frequency_cm-1": 128, "symmetry": "A1", "area_percent_of_strongest": "<1", "kinetic_energy_and_motion": "Se 51%, Zn 48%"}, {"frequency_cm-1": 139, "symmetry": "A1", "area_percent_of_strongest": "<1", "kinetic_energy_and_motion": "Se 59%, Zn 35%"}, {"frequency_cm-1": 161, "symmetry": "A1", "area_percent_of_strongest": 3, "kinetic_energy_and_motion": "Zn 54%, Se 45%"}, {"frequency_cm-1": 162, "symmetry": "A1", "area_percent_of_strongest": 4, "kinetic_energy_and_motion": "Se 61%, Zn 35%"}, {"frequency_cm-1": 176, "symmetry": "A1", "area_percent_of_strongest": 24, "kinetic_energy_and_motion": "Se 64%, Zn 34%"}, {"frequency_cm-1": 191, "symmetry": "E", "area_percent_of_strongest": 1, "kinetic_energy_and_motion": "Zn 52%, Se 48%; stretches Zn–Se"}, {"frequency_cm-1": 191, "symmetry": "E", "area_percent_of_strongest": 22, "kinetic_energy_and_motion": "Zn 52%, Se 48%; stretches Zn–Se"}, {"frequency_cm-1": 196, "symmetry": "E", "area_percent_of_strongest": 32, "kinetic_energy_and_motion": "Se 52%, Zn 48%; stretches Zn–Se"}, {"frequency_cm-1": 196, "symmetry": "E", "area_percent_of_strongest": "<1", "kinetic_energy_and_motion": "Se 51%, Zn 49%; stretches Zn–Se"}, {"frequency_cm-1": 197, "symmetry": "E", "area_percent_of_strongest": 2, "kinetic_energy_and_motion": "Zn 51%, Se 49%; stretches Zn–Se"}, {"frequency_cm-1": 198, "symmetry": "E", "area_percent_of_strongest": 1, "kinetic_energy_and_motion": "Zn 52%, Se 48%; stretches Zn–Se"}, {"frequency_cm-1": 199, "symmetry": "E", "area_percent_of_strongest": "<1", "kinetic_energy_and_motion": "Zn 54%, Se 46%; stretches Zn–Se"}, {"frequency_cm-1": 200, "symmetry": "E", "area_percent_of_strongest": 22, "kinetic_energy_and_motion": "Zn 54%, Se 46%; stretches Zn–Se"}, {"frequency_cm-1": 206, "symmetry": "A1", "area_percent_of_strongest": 8, "kinetic_energy_and_motion": "Se 53%, Zn 47%; stretches Zn–Se"}, {"frequency_cm-1": 215, "symmetry": "A1", "area_percent_of_strongest": 2, "kinetic_energy_and_motion": "Se 59%, Zn 40%; stretches Zn–Se"}, {"frequency_cm-1": 220, "symmetry": "A1", "area_percent_of_strongest": 5, "kinetic_energy_and_motion": "Se 55%, Zn 45%; stretches Zn–Se"}, {"frequency_cm-1": 227, "symmetry": "A1", "area_percent_of_strongest": 1, "kinetic_energy_and_motion": "Se 49%, Zn 49%; stretches Zn–Se"}, {"frequency_cm-1": 233, "symmetry": "A1", "area_percent_of_strongest": 3, "kinetic_energy_and_motion": "Zn 54%, Se 43%; stretches Zn–Se"}, {"frequency_cm-1": 233, "symmetry": "A1", "area_percent_of_strongest": 7, "kinetic_energy_and_motion": "Zn 51%, Se 48%; stretches Zn–Se"}, {"frequency_cm-1": 240, "symmetry": "A1", "area_percent_of_strongest": 1, "kinetic_energy_and_motion": "Zn 53%, Se 47%; stretches Zn–Se"}, {"frequency_cm-1": 243, "symmetry": "A1", "area_percent_of_strongest": 9, "kinetic_energy_and_motion": "Zn 54%, Se 46%; stretches Zn–Se"}, {"frequency_cm-1": 300, "symmetry": "E", "area_percent_of_strongest": 6, "kinetic_energy_and_motion": "Mg 77%, Se 23%; stretches Mg–Se"}, {"frequency_cm-1": 300, "symmetry": "E", "area_percent_of_strongest": 22, "kinetic_energy_and_motion": "Mg 77%, Se 23%; stretches Mg–Se"}, {"frequency_cm-1": 325, "symmetry": "A1", "area_percent_of_strongest": 44, "kinetic_energy_and_motion": "Mg 81%, Se 16%; stretches Mg–Se"}, {"frequency_cm-1": 340, "symmetry": "A1", "area_percent_of_strongest": 3, "kinetic_energy_and_motion": "Mg 82%, Se 17%; stretches Mg–Se"}], "optical_modes_by_where_symmetry_allows_them": {"Raman and infrared": "19A1 + 19E"}, "mean_electronic_permittivity": 5.86}, "structure": {"cell": {"a": 4.038, "c": 33.209}, "sites": [["Mg", "1a", 0, 0, 0], ["Mg", "1a", 0, 0, 0.2048], ["Zn", "1a", 0, 0, 0.4056], ["Zn", "1a", 0, 0, 0.6024], ["Zn", "1a", 0, 0, 0.7991], ["Zn", "1b", "1/3", "2/3", 0.1023], ["Zn", "1b", "1/3", "2/3", 0.3072], ["Zn", "1b", "1/3", "2/3", 0.504], ["Zn", "1b", "1/3", "2/3", 0.7008], ["Zn", "1b", "1/3", "2/3", 0.8974], ["Se", "1a", 0, 0, 0.1271], ["Se", "1a", 0, 0, 0.3315], ["Se", "1a", 0, 0, 0.5283], ["Se", "1a", 0, 0, 0.7251], ["Se", "1a", 0, 0, 0.9222], ["Se", "1b", "1/3", "2/3", 0.0285], ["Se", "1b", "1/3", "2/3", 0.2334], ["Se", "1b", "1/3", "2/3", 0.4299], ["Se", "1b", "1/3", "2/3", 0.6267], ["Se", "1b", "1/3", "2/3", 0.8234]], "relaxed_in": "r²SCAN", "starting_structure": "a calculated one from the Alexandria database"}, "ground_state": {"method": "r²SCAN", "program": "dft", "energy_above_hull_meV_per_atom": 14, "magnetic_order": "none"}, "notes_on_the_results": {"notes": ["Its lines under 50 cm⁻¹ aren't counted among the strongest, in the shares or in the efficiencies. They lie close to the laser's own line, and their areas go nearly as the inverse square of an unsure frequency. As calculated, and in percent of the strongest line above 50 cm⁻¹, those areas are 146 at 20, under 1 at 21, under 1 at 35, 25 at 39, 2 at 48, 32 at 48, under 1 at 50 and 8 at 50 cm⁻¹.", "A spectrum might not resolve the strongest and the lines at 53.5 and 54.7 cm⁻¹. As one line, they would have an efficiency of 26.4 × 10⁻⁹ per cm and steradian, but only vibrations that symmetry makes equal count as one line here.", "For the three strongest lines above 50 cm⁻¹, the sites with at least 15% of the kinetic energy are: Se6 (25%) in the E line at 53 cm⁻¹; Mg1 (41%) and Mg2 (40%) in the A1 line at 325 cm⁻¹; Se3 (16%) in the E line at 196 cm⁻¹. An element's sites are numbered in the structure's order.", "With a least direct gap of only 1.99 eV in r²SCAN, the Raman strengths are rough, and in our test a gap of 1.2 eV gave ZnO the wrong strongest line. They grow fast as a gap narrows, so any error in the gap shows in them, and a laser of 2.33 eV that is near the real gap, or above it, gives other strengths, by resonance.", "In its harmonic spectrum, by frozen waves, a mode at Γ or on the zone's boundary is too soft, beside the calculation's noise, to be sure of its frequency or that it's real."]}, "run_times": {"this_property": ["r²SCAN DFPT Γ-point phonons, permittivity and Born charges with their ground state (20 atoms, 49 k-points, further k-points of its own for the field's response): 3.8 min on 16 vCPUs (AMD EPYC).", "r²SCAN DFPT Raman tensors and χ⁽²⁾ with their ground state (20 atoms, 36 k-points, 242-point k-mesh for the density and further k-points of its own for the field's response): 15 min on 16 vCPUs (AMD EPYC).", "Together these used 5.1 vCPU-hours."]}}